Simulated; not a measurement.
{"formula": "Na2Ta4O11", "space_group": "R-3c", "property": "relaxed structure and ground state", "method": {"name": "r²SCANh", "program": "dft", "in_general": "The crystal is relaxed with density functional theory in a plane-wave PAW code, using r²SCANh, a hybrid of r²SCAN with a tenth of exact exchange, with spin. DFT starts from a learned potential's guess (PET-MAD or PET-OMat) where that lies near the starting structure, and from the starting structure too where the guess goes far. A few collinear magnetic orders are tried wherever a moment survives, and the relaxation keeps the starting symmetry unless such an order lowers it. All this is at 0 K, for perfectly ordered crystals, without zero-point energy, spin–orbit coupling, a Hubbard U or long-range dispersion forces. Here r²SCAN relaxes each crystal first and searches its magnetic orders. r²SCANh then relaxes it again on a coarser k-mesh, and its energy is corrected to the usual mesh by the change that r²SCAN shows between the two. That leaves an error of about 2 meV per atom in an insulator, and up to 20 in a metal. Where both functionals give a crystal no moments and a gap of over 0.15 eV, and r²SCAN shows that the coarser mesh displaces its structure, that is corrected in the same way."}, "structure": {"cell": {"a": 6.197, "c": 36.599}, "sites": [["Na", "12c", 0, 0, 0.1655], ["Ta", "6b", 0, 0, 0], ["Ta", "18e", 0.3634, 0, 0.25], ["O", "12c", 0, 0, 0.0939], ["O", "18e", 0.7515, 0, 0.25], ["O", "36f", 0.0318, 0.2776, 0.5307]], "relaxed_in": "r²SCANh", "starting_structure": "a measured one from the Crystallography Open Database", "before_relaxation": {"space_group": "R-3c", "cell": {"a": 6.198, "c": 36.56}, "sites": [["Na", "12c", 0, 0, 0.1676], ["Ta", "6b", 0, 0, 0], ["Ta", "18e", 0.3661, 0, 0.25], ["O", "12c", 0, 0, 0.0939], ["O", "18e", 0.75, 0, 0.25], ["O", "36f", 0.0327, 0.2723, 0.5309]]}}, "values": {"volume_Å3_per_atom": 11.93, "density_g_per_cm3": 7.74, "formation_energy_eV_per_atom": -3.007, "band_gap_eV": 4.86, "least_direct_gap_eV": 4.99, "magnetic_order": "none"}, "measured": ["Measured at 293 K: a = 6.198 Å and c = 36.560 Å (Revue de Chimie Minerale 22, 817, 1985; COD 1518102). The relaxed volume is 0.1% larger. In the measured cell, the relaxed fractional coordinates put every atom within 0.08 Å of its measured place."], "notes_on_the_results": {"notes": ["Relaxed Na₂Ta₄O₁₁: space group R-3c, 34 atoms in the primitive cell, 11.93 Å³ per atom, 7.74 g/cm³", "Neighbours: Na has 7 O (3 at 2.44, 1 at 2.62 and 3 at 2.72 Å). Ta1 has 6 O at 1.98 Å [TaO₆ octahedron]. Ta2 has 7 O (6 at 1.96 to 2.02 and 1 at 2.41 Å) [TaO₇ pentagonal bipyramid]. O1 has 3 Ta at 2.02 Å and 1 Na at 2.62 Å. O2 has 3 Ta (2 at 1.99 and 1 at 2.41 Å, the nearest two 156° apart). O3 has 2 Ta at 1.96 and 1.98 Å (135° apart) and 2 Na at 2.44 and 2.72 Å. The shortest Ta–Ta distance is 3.43 Å, Na–Ta 3.58 Å and Na–Na 3.58 Å.", "Formation energy: −3.007 eV per atom, from bcc Na (space group Im-3m), bcc Ta (space group Im-3m) and O₂ molecules.", "Magnetism: no moments.", "r²SCAN had relaxed the crystal to 12.02 Å³ per atom.", "Band gap (r²SCANh): 4.86 eV, indirect, from Γ to the zone-boundary point k = (0, 0.5, 1). The least direct gap is 4.99 eV, at the zone-boundary point k = (0, 0.5, 1). On this structure r²SCAN's gap is 4.03 eV, and its least direct gap is 4.16 eV. Here k is in the reciprocal axes of the conventional cell."]}, "run_times": {"this_calculation": ["The learned potential PET-MAD, first guess at the structure, which DFT may not use (34 atoms): 15 s on 4 vCPUs (AMD EPYC).", "r²SCAN single point, 2 runs (34 atoms): 9 s (16 k-points) and 27 s (32 k-points, spin-polarised) on 4 vCPUs.", "r²SCAN single point, 2 runs (34 atoms, 100 k-points): 9 s each on 16 vCPUs (AMD EPYC).", "r²SCAN relaxation (34 atoms, 32 k-points, 5 steps): 10 s on 16 vCPUs (AMD EPYC).", "r²SCANh relaxation (34 atoms, 16 k-points, 5 steps): 48 s on 16 vCPUs (AMD EPYC).", "r²SCAN single point with band energies, 2 runs (34 atoms, 32 k-points): 6 s (bands at 21 k-points) and 7 s (bands at 39 k-points) on 16 vCPUs (AMD EPYC).", "r²SCANh single point (34 atoms, 16 k-points): 14 s on 16 vCPUs (AMD EPYC).", "Together these used 31 vCPU-minutes."]}}